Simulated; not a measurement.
{"formula": "Ba2Cu7Al12", "space_group": "P-6", "property": "plasma frequency and Fermi velocity", "method": {"name": "r²SCAN", "program": "The DFT code and BoltzTraP2 26.3.1", "known_error": "In our tests on 28 metals, its plasma frequencies missed the measured ones by 13% in the median and were mostly too high, most of all in the magnets Fe and FeSn, at 1.7 and 2.6 times the measured."}, "notes": ["BoltzTraP2 interpolated the bands from 493 irreducible k-points. The sums over the Fermi surface are at 300 K, without spin–orbit coupling. The plasma frequency is Drude's, unscreened. All electrons are taken to have one mean free path λ, which isn't calculated. Correlations that make electrons heavier are left out."], "values": {"plasma_frequency_eV": 3.77, "rms_fermi_velocity_1e5_m_per_s": 5.45, "resistivity_times_mean_free_path_1e-16_ohm_m2": 19.8, "lowest_plasma_frequency_eV": 2.94, "highest_plasma_frequency_eV": 5.04, "resistivity_times_mean_free_path_along_best_axis_1e-16_ohm_m2": 11.6, "resistivity_times_mean_free_path_along_worst_axis_1e-16_ohm_m2": 30.6}, "structure": {"cell": {"a": 10.12, "c": 4.062}, "sites": [["Ba", "1a", 0, 0, 0], ["Ba", "1d", "1/3", "2/3", 0.5], ["Cu", "1e", "2/3", "1/3", 0], ["Cu", "3j", 0.0473, 0.441, 0], ["Cu", "3k", 0.2654, 0.2362, 0.5], ["Al", "3j", 0.1062, 0.722, 0], ["Al", "3j", 0.3861, 0.1908, 0], ["Al", "3k", 0.0349, 0.2837, 0.5], ["Al", "3k", 0.5471, 0.4278, 0.5]], "relaxed_in": "r²SCAN", "starting_structure": "a calculated one from the Alexandria database"}, "ground_state": {"method": "r²SCAN", "program": "dft", "energy_above_hull_meV_per_atom": 89, "magnetic_order": "none"}, "notes_on_the_results": {"notes": ["The plasma frequency is 2.94 eV in the ab plane and 5.04 along c, with a root mean square of 3.77. On their own k-mesh, these sums have 0.31 states per eV and atom at the Fermi level.", "The resistivity times λ is 30.6 × 10⁻¹⁶ Ω m² in the ab plane and 11.6 along c, with a harmonic mean of 19.8."]}, "run_times": {"this_property": ["r²SCAN single point with band energies, 7 runs (21 atoms, 160 k-points): from 18 s (bands at 35 k-points) to 77 s (bands at 320 k-points) on 16 vCPUs, summing to 5.2 min.", "BoltzTraP2, band interpolation and Boltzmann transport, 4 runs (21 atoms, 11 bands): from 3 s (35 irreducible k-points) to 5 s (493 irreducible k-points) on 4 vCPUs (AMD EPYC), summing to 16 s.", "Together these used 84 vCPU-minutes."]}}